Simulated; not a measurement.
{"title": "Electromigration barriers: the Zr adatom on Zr3Al(100)", "crystal": {"formula": "Zr3Al", "structure": "L12", "space group": "Pm-3m (221)", "r²SCAN conventional cell's edges in Å, and its angles": [4.377, 4.377, 4.377, 90.0, 90.0, 90.0]}, "face": "A bare cut whose top atoms have shifted to the lowest form that was found within its own cell, 0.04 J/m² under the relaxed ideal cut in r²SCAN. The learned potentials PET-MAD and PET-OMat proposed such forms, and DFT relaxed their lowest few. Such a form can have a whole layer shifted, or two atoms exchanged. There was no search for a wider reconstruction or for segregation. It has Al and Zr outermost. The face was chosen before that search, among relaxed ideal cuts. Of this plane's 2 cuts this was the lowest in r²SCAN, at the exact composition. Of the 5 densest lattice planes that were compared, this had the lowest r²SCAN surface energy, as the mean of a cut's two sides. Those cuts are all between whole layers. A face with only part of its top layer wasn't among them, and can be lower.", "method": "Plane-wave PAW DFT, in a periodic slab of 80 atoms, 8.9 Å thick, with its lowest layers held, about 15 Å of vacuum and a dipole correction, at the perfect crystal's lattice at 0 K, with no spin–orbit coupling or zero-point energy. The learned potential PET-MAD proposed the starting structures, and gives none of the values. Structures and vibrations are r²SCAN's, without spin, with 0.25 eV of Gaussian smearing and k-points about 0.25 Å⁻¹ apart. Energies are single points on an interpolated mesh that is twice as fine, extrapolated from 0.15 eV of smearing to none, each with a search for lower electronic and magnetic states at 0.25 Å⁻¹. PBEsol and RPBE take those structures, scaled to their own volumes of the crystal. The smooth cutoff's middle is 360 eV in r²SCAN and 360 eV in the others. The vibrations of the saddle of hop 2 were run separately, in 2 minutes on an H100, and aren't among its listed runs.", "lab_check": "This method missed its lab check. The main method differed from 11 measured barriers of a metal's own adatom, on faces of Al, Cu, Ir, Rh and W, by 22% on average (9 too high), and gave no value for 1 more. Our limit for passing is 20%. Vacancies, formation energies and compounds' faces are unchecked.", "our_tests": "In r²SCAN, on pure metals, larger slabs moved 47 defects' easiest barriers on average by 5% of their mean size (0.29 eV at most, and 8 by over 10%), their formation energies by 10% (0.22 eV, and 22), and 39 activation energies by 4% (0.28 eV, and 7). Denser k-points moved barriers and activation energies by under 1% on average, and δD's prefactor by up to twofold. Compounds' faces weren't tested so. A search can miss a lower form or route. ", "about": "As this defect travels it carries 1 Zr atom with it. A migration barrier is the highest saddle of the lowest route found on which the defect advances without end, over the lowest form that has the same atoms, which needn't lie on that route. How much it carries depends on its number too, so the activation energy adds its formation energy, with atoms taken from or given to the bulk. That is an effective energy at 300 °C, with the chemical potentials that the bulk's single defects set at the exact composition. δD is its number per area in equilibrium, with its vibrations' entropy, times its diffusion coefficient and an atom's volume, on a terrace with no steps or thermal expansion. Neither δD nor the activation energy is given where it forms for under 0.15 eV in this slab, since a face with so cheap a defect wouldn't stay in this form. Rates are from classical harmonic transition-state theory, with the forms in equilibrium with each other, and are poor for barriers under about 0.15 eV. All methods use r²SCAN's vibrations of all the free atoms, in which any mode under 0.7 THz counts as that, but for a saddle's unstable one. Diffusion is that of a walk on the listed hops. A hop with no prefactor of its own takes that of r²SCAN's limiting one, and a form with no vibrations of its own takes the entropy of r²SCAN's lowest. The walk's count of parallel paths can be threefold off. The temperatures stand for a working chip, an accelerated test and the hottest step in making its wiring, at zero pressure. The current's force isn't calculated here. Lengths are in Å, volumes in Å³, charges in e and moments in μB. Bader charges are rough, and are left out where the program found their basins unstable. In r²SCAN the Zr adatom on (100) rests at 0 K as Zr on Al's site and Al adatom, which is 0.19 eV lower, and its barrier counts from there.", "search": {"about": "The potential tried the extra atom's hops, alone and in exchange with a neighbour. The defect could have at most two further misplaced atoms or empty sites, within about 5 Å, and no deeper than 1.6 Å. It sought no saddle over 7 eV. r²SCAN screened the likely hops by single points, and refined the lowest routes by climbing-image elastic bands.", "on the potential": {"forms": 2, "elastic bands": 15}, "in r²SCAN": {"single points": 8, "relaxations": 2, "elastic bands": 2}}, "supercell": [[8.7549, -8.7549, 0.0], [8.7549, 8.7549, 0.0], [0.0, 0.0, 24.0]], "top layers of the clean face, in r²SCAN": {"Al": {}, "Zr": {}}, "forms, with energies over each method's lowest": [{"form": 1, "energy, eV": {"r²SCAN": 0.0, "PBEsol": 0.0, "RPBE": 0.0}, "in r²SCAN": {"parts": [{"part": "Zr on Al's site", "site's depth under the top": 0.2, "neighbours": {"Al": "1 at 2.82", "Zr": "1 at 3.06, 2 at 3.15, 1 at 3.18, 4 at 3.26"}}, {"part": "Al adatom", "height over the top": 1.53, "straight beneath": "Zr, 3.6 down", "neighbours": {"Al": "1 at 2.60", "Zr": "3 at 2.82"}}], "the parts' distances from each other, from an antisite's lattice site": [3.0], "structure": {"elements, in order": "Al8Zr24Al16Zr33", "positions": [[0.0, 0.0, 6.5], [4.3774, -4.3774, 6.5], [4.3774, 0.0, 6.5], [4.3774, 4.3774, 6.5], [8.7549, -4.3774, 6.5], [8.7549, 0.0, 6.5], [8.7549, 4.3774, 6.5], [13.1323, 0.0, 6.5], [2.1887, 2.1887, 6.5], [2.1887, 0.0, 8.6887], [8.7549, -6.5662, 8.6887], [6.5662, -2.1887, 6.5], [6.5662, -4.3774, 8.6887], [4.3774, -2.1887, 8.6887], [6.5662, 2.1887, 6.5], [6.5662, 0.0, 8.6887], [4.3774, 2.1887, 8.6887], [6.5662, 6.5662, 6.5], [6.5662, 4.3774, 8.6887], [13.1323, -2.1887, 8.6887], [10.9436, -2.1887, 6.5], [10.9436, -4.3774, 8.6887], [8.7549, -2.1887, 8.6887], [10.9436, 2.1887, 6.5], [10.9436, 0.0, 8.6887], [8.7549, 2.1887, 8.6887], [2.1887, -2.1887, 6.5], [10.9436, 4.3774, 8.6887], [8.7549, 6.5662, 8.6887], [6.5662, -6.5662, 6.5], [15.321, 0.0, 8.6887], [13.1323, 2.1887, 8.6887], [0.0031, -0.0046, 10.9203], [4.3671, -4.3732, 10.9298], [6.5846, -6.5885, 15.1374], [4.3743, -0.0046, 10.9204], [6.5698, -2.1641, 15.1594], [4.3738, 4.3822, 10.908], [6.5476, 2.1665, 15.1374], [8.7585, -4.3728, 10.908], [2.1886, 2.1582, 15.1653], [8.7624, 0.0011, 10.902], [10.9436, -2.176, 15.1766], [8.7652, 4.3819, 10.9299], [10.9439, 2.1386, 15.1986], [13.1247, 0.0011, 10.9019], [6.5621, 6.5911, 15.1595], [2.1884, -4.6396, 16.8879], [2.1887, 2.1904, 10.9028], [2.1889, 0.0024, 13.1569], [8.7615, -6.5534, 13.126], [4.4803, 0.0827, 15.3413], [6.5718, -2.1946, 10.9044], [6.5839, -4.3656, 13.1285], [4.3818, -2.1906, 13.1575], [8.7455, -4.3696, 15.3576], [6.5646, 2.1927, 10.9014], [6.5829, -0.003, 13.1072], [4.3709, 2.2016, 13.1261], [8.714, 0.0122, 15.3742], [6.5605, 6.5605, 10.9044], [6.5483, 4.3897, 13.1285], [13.1165, -2.1826, 13.1413], [8.5375, 4.3292, 15.4357], [10.9435, -2.1888, 10.9087], [10.9436, -4.3729, 13.1588], [8.7705, -2.1829, 13.1414], [4.3869, 4.3856, 15.3576], [10.9436, 2.197, 10.9113], [10.9433, 0.0193, 13.1557], [8.7634, 2.175, 13.1138], [13.1733, 0.0119, 15.374], [2.1887, -2.1954, 10.9445], [10.9436, 4.3744, 13.2482], [8.7506, 6.5645, 13.1574], [4.5942, -4.4266, 15.4359], [6.5678, -6.5623, 10.9013], [15.3045, -0.003, 13.1071], [13.1237, 2.1748, 13.1136], [-0.1028, 0.0825, 15.3414], [2.1888, -2.2243, 15.4232]]}}}, {"form": 2, "energy, eV": {"r²SCAN": 0.19, "PBEsol": 0.25, "RPBE": 0.32}, "in r²SCAN": {"parts": [{"part": "Zr adatom", "height over the top": 1.74, "straight beneath": "Zr, 3.9 down", "neighbours": {"Al": "2 at 2.85", "Zr": "2 at 2.85"}, "moment": 1.27}]}}], "hops, with energies likewise": [{"hop": 1, "from form": 2, "to form": 2, "moves": ["Zr goes 3.1 Å"], "saddle, eV": {"r²SCAN": 0.94, "PBEsol": 1.05, "RPBE": 1.12}, "r²SCAN Vineyard prefactor from form 1, THz": 7.5}, {"hop": 2, "from form": 2, "to form": 2, "moves": ["Zr goes 2.69 Å, from Zr's site to off the sites", "Zr goes 2.69 Å, from off the sites to Zr's site"], "saddle, eV": {"r²SCAN": 1.01, "PBEsol": 1.11, "RPBE": 1.12}}], "directions": {"in any direction": {"the hops in one period of r²SCAN's route, each in some orientation and sense": [1, 1], "limiting hop": {"r²SCAN": 1, "PBEsol": 1, "RPBE": 1}, "migration barrier, eV": {"r²SCAN": 0.94, "PBEsol": 1.05, "RPBE": 1.12, "spread": "0.18 eV, or 17% of their mean size"}, "form 1 isn't on this route, whose barrier from its own lowest form is, in eV": {"r²SCAN": 0.75, "PBEsol": 0.8, "RPBE": 0.8}, "activation energy, with its formation, eV": {"r²SCAN": 2.23, "PBEsol": 2.41, "RPBE": 2.3, "spread": "0.18 eV, or 8% of their mean size"}, "rates": {"r²SCAN unstable mode, i THz": 1.9, "r²SCAN Vineyard prefactor from form 1, in the fixed cell, THz": 7.5, "log10 of the passages over one such saddle each way, per second, over the number of defects in the lowest form": {"100 °C": {"r²SCAN": 0.2, "PBEsol": -1.4, "RPBE": -2.2, "spread": 2.4}, "300 °C": {"r²SCAN": 4.6, "PBEsol": 3.6, "RPBE": 3.1, "spread": 1.5}, "400 °C": {"r²SCAN": 5.8, "PBEsol": 5.0, "RPBE": 4.5, "spread": 1.3}}}, "log10 of the defect's own diffusion coefficient at 300 °C, in cm²/s": {"r²SCAN": -10.6, "PBEsol": -11.6, "RPBE": -12.0}, "log10 of δD, in cm³/s": {"100 °C": {"r²SCAN": -39.4, "PBEsol": -41.9, "RPBE": -40.2, "spread": 2.5}, "300 °C": {"r²SCAN": -28.9, "PBEsol": -30.5, "RPBE": -29.3, "spread": 1.6}, "400 °C": {"r²SCAN": -26.0, "PBEsol": -27.3, "RPBE": -26.3, "spread": 1.3}}, "limiting saddle, in r²SCAN": {"moving atoms": [{"element": "Zr", "off the straight line": 0.69, "neighbours": {"Zr": "1 at 2.35", "Al": "1 at 2.55, 2 at 3.39"}, "moment": 0.16}], "structure": {"elements, in order": "Al8Zr24Al16Zr33", "positions": [[0.0, 0.0, 6.5], [4.3774, -4.3774, 6.5], [4.3774, 0.0, 6.5], [4.3774, 4.3774, 6.5], [8.7549, -4.3774, 6.5], [8.7549, 0.0, 6.5], [8.7549, 4.3774, 6.5], [13.1323, 0.0, 6.5], [2.1887, 2.1887, 6.5], [2.1887, 0.0, 8.6887], [8.7549, -6.5662, 8.6887], [6.5662, -2.1887, 6.5], [6.5662, -4.3774, 8.6887], [4.3774, -2.1887, 8.6887], [6.5662, 2.1887, 6.5], [6.5662, 0.0, 8.6887], [4.3774, 2.1887, 8.6887], [6.5662, 6.5662, 6.5], [6.5662, 4.3774, 8.6887], [13.1323, -2.1887, 8.6887], [10.9436, -2.1887, 6.5], [10.9436, -4.3774, 8.6887], [8.7549, -2.1887, 8.6887], [10.9436, 2.1887, 6.5], [10.9436, 0.0, 8.6887], [8.7549, 2.1887, 8.6887], [2.1887, -2.1887, 6.5], [10.9436, 4.3774, 8.6887], [8.7549, 6.5662, 8.6887], [6.5662, -6.5662, 6.5], [15.321, 0.0, 8.6887], [13.1323, 2.1887, 8.6887], [0.0006, 0.0006, 10.9526], [2.068, -2.0421, 15.3299], [4.3865, -4.3684, 10.963], [6.7128, -6.687, 15.33], [4.3632, -0.021, 10.9318], [6.5763, -2.1786, 15.1793], [4.3689, 4.3689, 10.8558], [6.5576, 2.2255, 15.1536], [8.7338, -4.3917, 10.9319], [2.4747, 2.4745, 15.0414], [8.7596, 0.0047, 10.9172], [10.9803, -2.1974, 15.1535], [8.7772, 4.3708, 10.8978], [10.9553, 2.2003, 15.1889], [13.1256, 0.0223, 10.8977], [6.3492, 6.3492, 15.0632], [2.1682, 2.1682, 10.9293], [2.1496, 0.0373, 13.2664], [8.7922, -6.6052, 13.2664], [6.5627, -2.1922, 10.9512], [6.6043, -4.4052, 13.2363], [4.3497, -2.1506, 13.2363], [8.8951, -4.3516, 15.4065], [6.5863, 2.1558, 10.8756], [6.5889, 0.0119, 13.1613], [4.4168, 2.1749, 13.028], [8.7836, 0.0286, 15.3642], [6.5693, 6.5693, 10.8834], [6.5452, 4.3304, 13.0266], [13.0853, -2.2097, 13.0266], [8.6741, 4.4027, 15.3548], [10.9106, -2.1686, 10.8756], [10.9298, -4.3381, 13.028], [8.7668, -2.166, 13.1613], [4.4138, 4.4136, 15.3775], [10.9648, 2.2099, 10.936], [10.9633, 0.0208, 13.1444], [8.7757, 2.2084, 13.1444], [13.1577, -0.0808, 15.3548], [2.2021, -2.1883, 10.945], [10.9682, 4.4168, 13.2238], [8.7155, 6.4921, 13.0852], [4.3964, -4.3585, 15.4267], [6.5666, -6.5527, 10.945], [15.247, -0.0395, 13.0851], [13.1718, 2.2133, 13.2238], [-0.5687, -0.5688, 15.5248], [0.9612, 0.9612, 16.4327], [4.4034, 0.1402, 15.4066]]}}}}, "for reference, copper's adatom on (111), calculated alike": {"migration barrier, eV": {"r²SCAN": 0.05, "PBEsol": 0.05, "RPBE": 0.05}, "activation energy, with its formation, eV": {"r²SCAN": 0.94, "PBEsol": 0.99, "RPBE": 0.75}}, "doubts": ["Some of these results are doubtful; see the notes after them."], "notes_on_the_results": {"doubts": ["Some of its structures, but not all, have moments on the slab's held underside, and their magnetism lowers them by up to 0.09 eV in r²SCAN. So that much of its energies' differences may not be the defect's own.", "The search found other magnetic states, lower by up to 0.18 eV in r²SCAN. Their energies are used, but their structures weren't relaxed again. r²SCAN tends to overstate metals' magnetism."]}, "run_times": ["r²SCAN relaxation of the crystal, and its stresses in each functional, in the DFT code (4 atoms): 29 s on 16 vCPUs (AMD EPYC).", "r²SCAN relaxation of the clean face in the DFT code (10 atoms): 7 s on 16 vCPUs (Intel Xeon 6975P-C).", "r²SCAN relaxation (80 atoms): 14 s on 16 vCPUs (Intel Xeon 6975P-C).", "r²SCAN single point, with a search for lower electronic states, in the DFT code (80 atoms): 2,915 s on 16 vCPUs (Intel Xeon 6975P-C).", "PBEsol single point, with a search for lower electronic states, in the DFT code (80 atoms): 245 s on 16 vCPUs (Intel Xeon 6975P-C).", "RPBE single point, with a search for lower electronic states, in the DFT code, 5 runs (80 to 81 atoms): 17 to 21 s each on one H100.", "r²SCAN vibrations in the DFT code (80 atoms): 19 s on one H100.", "search for forms and paths on a learned potential (81 atoms): 133 s on 16 vCPUs (Intel Xeon).", "r²SCAN single points on proposed structures in the DFT code, 2 runs (81 atoms): 12 to 15 s each on one H100.", "r²SCAN relaxation, 2 runs (81 atoms): 10 to 11 s each on one H100.", "r²SCAN climbing-image elastic band in the DFT code, 2 runs (81 atoms): 28 to 30 s each on one H100.", "r²SCAN single point, with a search for lower electronic states, in the DFT code, 4 runs (81 atoms): 56 to 105 s each on one H100.", "PBEsol single point, with a search for lower electronic states, in the DFT code, 4 runs (81 atoms): 18 to 25 s each on one H100.", "r²SCAN vibrations, for some of the atoms, in the DFT code, 5 runs (81 atoms): 58 to 93 s each on one H100."]}